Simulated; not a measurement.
{"formula": "HfPt3Al", "space_group": "C2/m", "property": "relaxed structure and formation energy", "method": {"name": "r²SCAN", "program": "our DFT code", "known_error": "On alloys and other crystals with few anions or none in our tests, it missed measured formation enthalpies by 0.05 eV per atom and volumes by 1.5% on average. Its competing phases and elements may have used any of our builds. Put on one zero, their energies agreed within 0.13 meV per atom in nine of ten, but about one magnetic run in fifty ended in another state."}, "notes": ["A learned potential took the relaxation's first steps, and DFT finished it. No distortion of lower symmetry was looked for, except any that an order of spins or orbitals brings, so the crystal may be unstable against one.", "The values with spin–orbit coupling rest on a further run, with no atom moved. All the others leave it out. In our tests on six compounds, our DFT code and VASP differed by 0.01 eV per atom on average in the coupling's effect on the formation energy.", "The hull is built from a list of measured and predicted phases of these elements, in the same method. Most of those were relaxed by a learned potential and then loosely by DFT, which in a few left the potential's cell as it was.", "In our tests the cohesive energies of 22 transition metals missed by 0.4 eV per atom on average, and a compound carries its elements' errors in proportion.", "The states at the Fermi level are averaged over about 0.1 eV.", "A label such as Pt1 counts that element's sites, in the structure's order.", "The formation energy is relative to hcp Hf, fcc Pt and fcc Al.", "Our list of phases has no other structure of this formula, so none was compared."], "structure": {"cell": {"a": 13.165, "b": 4.718, "c": 5.551, "beta": 108.36}, "sites": [["Hf", "4i", 0.1847, 0, 0.1381], ["Pt", "4i", 0.0073, 0, 0.264], ["Pt", "4i", 0.2105, 0, 0.6587], ["Pt", "4i", 0.3889, 0, 0.1223], ["Al", "4i", 0.4055, 0, 0.6004]], "relaxed_in": "r²SCAN", "before_relaxation": {"source": "a calculated one from the Alexandria database", "space_group": "C2/m", "cell": {"a": 13.22, "b": 4.751, "c": 5.581, "beta": 108.3}, "sites": [["Hf", "4i", 0.1847, 0, 0.1376], ["Pt", "4i", 0.007, 0, 0.2637], ["Pt", "4i", 0.2104, 0, 0.6583], ["Pt", "4i", 0.389, 0, 0.1199], ["Al", "4i", 0.4053, 0, 0.6001]]}}, "values": {"formation_energy_eV_per_atom": -1.067, "energy_above_hull_meV_per_atom": 108, "cohesive_energy_eV_per_atom": 6.47, "band_gap_eV": 0.0, "states_at_fermi_level_per_eV_per_atom": 0.3, "unenhanced_sommerfeld_coefficient_mJ_per_K2_per_mol_of_atoms": 0.72, "density_g_per_cm3": 16.05, "volume_Å3_per_atom": 16.36, "magnetic_order": "none", "formation_energy_with_spin_orbit_eV_per_atom": -1.037, "band_gap_with_spin_orbit_eV": 0.0, "states_at_fermi_level_with_spin_orbit_per_eV_per_atom": 0.31, "dimensions_of_bonding": 3, "is_polar": false, "nearest_neighbours_Å": {"Pt–Al": 2.59, "Hf–Pt": 2.64}, "neighbours": {"Hf": "9 Pt at 2.64 to 2.80 Å and 3 Al (2 at 3.19 and 1 at 3.21 Å)", "Pt1": "2 Al at 2.63 Å, 2 Hf at 2.64 and 2.80 Å and 6 Pt at 2.69 to 3.03 Å", "Pt2": "3 Al (1 at 2.69 and 2 at 2.93 Å), 4 Hf (3 at 2.79 and 1 at 2.80 Å) and 5 Pt at 2.88 to 3.12 Å", "Pt3": "3 Al (1 at 2.59, 1 at 2.66 and 1 at 2.97 Å), 3 Hf (1 at 2.72 and 2 at 2.78 Å) and 5 Pt (2 at 2.80, 1 at 2.89 and 2 at 3.12 Å)", "Al": "8 Pt at 2.59 to 2.97 Å, 1 Al at 3.03 Å and 3 Hf (2 at 3.19 and 1 at 3.21 Å)"}, "shortest_distances_of_other_pairs_Å": {"Hf–Hf": 3.54}, "lowest_mixture_of_other_formulas": [{"formula": "HfPt3", "space_group": "P6_3/mmc", "share_of_atoms": 0.4, "formation_energy_eV_per_atom": -1.15, "structure_is_from": "the Materials Project"}, {"formula": "Pt2HfAl", "space_group": "P6_3/mmc", "share_of_atoms": 0.4, "formation_energy_eV_per_atom": -1.233, "structure_is_from": "our own calculations"}, {"formula": "PtAl", "space_group": "P2_13", "share_of_atoms": 0.2, "formation_energy_eV_per_atom": -1.11, "structure_is_from": "the Materials Project"}], "energy_above_that_mixture_meV_per_atom": 108}, "notes_on_the_results": {"notes": ["No lower state came from starting with parallel spins."]}, "run_times": {"relaxation_and_ground_state": ["The learned potential PET-MAD, first guess at the structure, which DFT may not use (10 atoms): 14 s on 4 vCPUs (AMD EPYC).", "Our DFT code, r²SCAN single point, 2 runs (10 atoms): 21 s (200 k-points, light settings) and 24 s (60 k-points, spin-polarised) on 4 vCPUs (Intel Xeon).", "Our DFT code, r²SCAN single point, 3 runs (10 atoms): from 14 s (200 k-points, spin-polarised, light settings) to 20 s (576 k-points) on 16 vCPUs (Intel Xeon), summing to 50 s.", "Our DFT code, r²SCAN relaxation (10 atoms, 243 k-points, 7 steps): 29 s on 16 vCPUs (Intel Xeon).", "Our DFT code, r²SCAN single point with band energies (10 atoms, 315 k-points, bands at 396 k-points): 29 s on 16 vCPUs (Intel Xeon).", "Our DFT code, r²SCAN single point with density of states (10 atoms, 120 k-points, 960-point k-mesh for the density of states): 16 s on 16 vCPUs (Intel Xeon).", "Our DFT code, r²SCAN+SOC single point with density of states (10 atoms, 120 k-points, 960-point k-mesh for the density of states): 79 s on 16 vCPUs (Intel Xeon).", "Together these used 58 vCPU-minutes."]}}